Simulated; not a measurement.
{"formula": "Ca4O3F2", "space_group": "C2/m", "property": "relaxed structure and formation energy", "method": {"name": "r²SCAN", "program": "dft", "known_error": "On oxides and halides in our tests, it missed measured formation enthalpies by 0.07 eV per atom and volumes by 1% on average. Its competing phases and elements may have used one too. Put on one zero, their energies agreed within 0.13 meV per atom in nine of ten, but about one magnetic run in fifty ended in another state."}, "notes": ["A learned potential took the relaxation's first steps, and DFT finished it. No distortion of lower symmetry was looked for, except any that an order of spins or orbitals brings, so the crystal may be unstable against one.", "The hull is built from a list of measured and predicted phases of these elements, in the same method. Most of those were relaxed by a learned potential and then loosely by DFT, which in a few left the potential's cell as it was.", "A label such as Ca1 counts that element's sites, in the structure's order.", "The formation energy is relative to fcc Ca, O₂ molecules and F₂ molecules.", "Our list of phases has no other structure of this formula, so none was compared.", "The gap in r²SCAN is typically 20 to 30% too narrow, by our tests."], "values": {"formation_energy_eV_per_atom": -3.485, "energy_above_hull_meV_per_atom": 75, "cohesive_energy_eV_per_atom": 5.55, "band_gap_eV": 4.68, "gap_is_direct": true, "least_direct_gap_eV": 4.68, "density_g_per_cm3": 2.98, "volume_Å3_per_atom": 15.27, "magnetic_order": "none", "dimensions_of_bonding": 3, "is_polar": false, "nearest_neighbours_Å": {"Ca–O": 2.28, "Ca–F": 2.33}, "neighbours": {"Ca1": "3 O (2 at 2.28 and 1 at 2.43 Å) and 3 F (1 at 2.33 and 2 at 2.34 Å) [CaO₃F₃ octahedron, angles 75 to 110°]", "Ca2": "5 O (1 at 2.32, 2 at 2.38 and 2 at 2.43 Å) and 1 F at 2.33 Å [CaO₅F octahedron, angles 85 to 100°]", "O1": "6 Ca at 2.43 Å", "O2": "5 Ca (2 at 2.28, 1 at 2.32 and 2 at 2.38 Å)", "F": "4 Ca (2 at 2.33 and 2 at 2.34 Å)"}, "shortest_distances_of_other_pairs_Å": {"Ca–Ca": 3.2}, "lowest_mixture_of_other_formulas": [{"formula": "CaO", "space_group": "Fm-3m", "share_of_atoms": 0.667, "formation_energy_eV_per_atom": -3.219, "structure_is_from": "the Materials Project"}, {"formula": "CaF2", "space_group": "Fm-3m", "share_of_atoms": 0.333, "formation_energy_eV_per_atom": -4.245, "structure_is_from": "the Materials Project"}], "energy_above_that_mixture_meV_per_atom": 75}, "structure": {"cell": {"a": 11.384, "b": 3.371, "c": 8.601, "beta": 123.66}, "sites": [["Ca", "4i", 0.23, 0, 0.2945], ["Ca", "4i", 0.4077, 0, 0.108], ["O", "2a", 0, 0, 0], ["O", "4i", 0.1988, 0, 0.8134], ["F", "4i", 0.3668, 0, 0.6199]], "relaxed_in": "r²SCAN", "before_relaxation": {"source": "a calculated one from the Alexandria database", "space_group": "C2/m", "cell": {"a": 11.492, "b": 3.394, "c": 8.695, "beta": 123.46}, "sites": [["Ca", "4i", 0.23, 0, 0.2945], ["Ca", "4i", 0.4065, 0, 0.1077], ["O", "2a", 0, 0, 0], ["O", "4i", 0.1999, 0, 0.814], ["F", "4i", 0.3682, 0, 0.6197]]}}, "notes_on_the_results": {"notes": ["Through its 3 O and 3 F, Ca1 shares edges with 9 Ca, and corners with 4 Ca (Ca–F/O–Ca 147 to 180°). Through its 5 O and 1 F, Ca2 shares edges with 10 Ca, and corners with 5 Ca (Ca–F/O–Ca 147 to 180°).", "No moments survive from a start with parallel spins.", "The band gap is direct, at Γ."]}, "run_times": {"relaxation_and_ground_state": ["The learned potential PET-MAD, first guess at the structure, which DFT may not use (9 atoms): 12 s on 4 vCPUs (AMD EPYC).", "r²SCAN single point, 2 runs (9 atoms): 11 s (300 k-points) and 13 s (81 k-points, spin-polarised) on 4 vCPUs (AMD EPYC).", "r²SCAN relaxation (9 atoms, 81 k-points, 4 steps): 12 s on 4 vCPUs (AMD EPYC).", "r²SCAN single point with band energies, 2 runs (9 atoms, 81 k-points): 12 s (bands at 6 k-points) and 22 s (bands at 132 k-points) on 4 vCPUs (AMD EPYC).", "Together these used 5.5 vCPU-minutes."]}}